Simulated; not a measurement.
{"formula": "Cu2HgSiTe2S2", "space_group": "C2", "property": "point defect", "of": {"defect": "N on Te's site"}, "method": {"name": "HSE06 supercell at one k-point, with the atoms held where r²SCAN left them after a search in PBEsol, and corrected for its size", "program": "VASP 6.6.1, with our DFT code for the band gap and the permittivities, and pydefect 0.10.1 for the correction"}, "notes": ["Charges from +1 to −1 were calculated, in a supercell of 48 atoms whose images lie 10.8 Å apart. There, at one mean-value k-point, away from Γ, VASP relaxed nine defect structures with PBEsol, and then, with r²SCAN, the best at each charge that the defect held. A relaxation stops, often at its first step in the second functional, once it is predicted to gain under 4 meV more in the first or 8 meV in the second, and that gain is counted. One that runs out of steps may have up to 50 meV left. The size correction (after Kumagai and Oba) uses a static permittivity of 12.1 to 15.4 by axis, from our DFT code's perturbation theory with r²SCAN. That functional gives this crystal a direct gap of only 0.39 eV, so the permittivity is a rough one, from a coarse k-mesh that avoids the points of high symmetry.", "Only the nearest neighbours are listed, so longer bonds may be left out.", "A shallow level's depth isn't the hybrid's own, since the model takes its mass and permittivity from the study in r²SCAN.", "The remaining notes are on the crystal's structure and ground state.", "r²SCAN puts Cu's and Ag's filled d levels too high, so such a compound's gap is typically 0.6 to 1.1 eV too narrow, and can close."], "structure": {"cell": {"a": 12.314, "b": 5.816, "c": 5.8, "beta": 116.01}, "sites": [["Cu", "4c", 0.2499, 0, 0.3033], ["Hg", "2a", 0, 0.5007, 0], ["Si", "2b", 0, 0.0482, 0.5], ["Te", "4c", 0.1412, 0.7927, 0.861], ["S", "4c", 0.1261, 0.2376, 0.4032]], "relaxed_in": "r²SCAN", "starting_structure": "a calculated one from the Open Quantum Materials Database"}, "values": {"host_band_gap_eV": 1.01, "stable_charges": [0, -1], "transition_levels": [{"charges": "0/-1", "above_valence_band_eV": 0.02, "below_conduction_band_eV": 0.99, "kind": "shallow acceptor"}]}, "ground_state": {"method": "r²SCAN", "program": "our DFT code", "energy_above_hull_meV_per_atom": 76, "magnetic_order": "none"}, "notes_on_the_results": {"notes": ["VASP then ran HSE06 on two of the defect's structures and on the perfect cell, with the atoms held. Those are the states that were stable in r²SCAN or might become so, and the hybrid hasn't tested any other charge. The valence-band top is the perfect cell's highest level, moved by r²SCAN's step from its k-point to the true top, and the gap of 1.0 eV is HSE06's by our DFT code. These values leave out spin–orbit coupling, which narrows the ground state's gap by 0.04 eV.", "As the Fermi level rises through the gap, the defect's charge goes from 0 to −1. (0/−1) is shallow: no deeper state of its hole was found, and a hydrogen-like model with a calculated band mass of 0.34 free-electron masses binds it by roughly 0.023 eV. No positive state was found to be stable in the gap.", "Counting from the valence-band top, the study from r²SCAN's energies, in the same gap, has (0/−1) shallow, about 0.023 eV from the valence-band top by a hydrogen-like model.", "At a charge of −1, it has 1 Si at 1.69 Å, 2 Cu at 1.92 Å and 1 Hg at 2.45 Å, where Te had 1 Si at 2.53 Å, 2 Cu at 2.60 Å and 1 Hg at 2.79 Å, and lies 0.4 Å off the site, and 2 Cu atoms have moved 1.1 to 1.2 Å towards the defect's site."], "on_the_method": {"known_error": "Only two deep acceptors' levels were checked, which were 0.06 and 0.13 eV deeper than measured."}}, "run_times": {"this_property": ["Our DFT code, r²SCAN single point (8 atoms, 48 k-points): 9 s on 4 vCPUs (AMD EPYC).", "Our DFT code, HSE06 single point with band energies (8 atoms, 75 k-points, bands at 2 k-points): 3.2 min on 16 vCPUs (Intel Xeon).", "Our DFT code, r²SCAN single point with band energies (8 atoms, 5×5×5 k-mesh, bands at 4 k-points): 17 s on 4 vCPUs (AMD EPYC).", "Our DFT code, r²SCAN DFPT permittivity and Born charges with their ground state (8 atoms, 50 k-points): 2.5 min on 16 vCPUs (AMD EPYC).", "Our DFT code, r²SCAN DFPT Γ-point phonons with their ground state (8 atoms, 50 k-points): 13 min on 16 vCPUs (Intel Xeon).", "pydefect, finite-size charge corrections, 8 runs: 2 to 3 s each on 4 vCPUs (AMD EPYC), summing to 22 s.", "Its runs, timed or not, include those on the perfect crystal, and the semilocal search for the defect's structures."]}}